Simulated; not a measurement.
{"formula": "VRhIr", "space_group": "Cmcm", "property": "optical response and colour of a metal", "method": {"name": "r²SCAN", "program": "dft", "known_error": "In our tests on 21 metals, its reflectance near 633 nm missed the measured one by 4 percentage points in the median, but by 19 to 28 in copper, TiN and AuAl₂, and in an earlier test by 38 in VN."}, "notes": ["The spectrum is that of independent particles, without local fields or spin–orbit coupling. The free electrons' damping isn't calculated, but taken as 0.1 eV. The transitions between bands are smeared by 0.1 eV, and their lifetimes, which would smooth peaks and dips, are left out.", "A reflectance is a flat surface's at normal incidence, and the colour is that of its mirror reflection in daylight. They and ε are means over polarisations. The film is free-standing and has that mean ε, and the sunlight is AM1.5G. The sphere is far smaller than the wavelength, and a value for a range is a mean over photon energy. The dip is the lowest clear local minimum from 390 to 750 nm, and its place is only rough.", "The lowest plasmon is taken as the first energy at which ε₁ rises through zero with an ε₂ under 2, or under 5 if that zero is sharp. The strongest peak of energy loss can lie far higher. Over 8 eV ε₁ often grazes zero, so the plasmon can be many eV wide, and another zero could have counted. Its energy hasn't been tested against measurement."], "values": {"unscreened_plasma_energy_of_free_electrons_eV": 4.89, "least_unscreened_plasma_energy_over_polarisations_eV": 3.74, "polarisation_of_plasmon_and_onset": "along a", "lowest_plasmon_eV": 11.42, "interband_onset_eV": null, "reflectance_percent": {"450 nm": 67, "550 nm": 66, "633 nm": 64, "650 nm": 64}, "permittivity_at_633_nm": {"ε1": 7.0, "ε2": 47}, "dip_in_reflectance": {"wavelength_nm": 700, "reflectance_percent": 63}, "interband_ε2": {"0.5 eV": 94, "0.75 eV": 53, "1 eV": 47, "1.25 eV": 49, "1.5 eV": 43, "2 eV": 47, "3 eV": 32, "5 eV": 9.0}, "colour_CIELAB": {"L*": 85, "a*": 0, "b*": -2, "C*": 2}, "sunlight_absorbed_by_an_opaque_piece_percent": 33, "daylight_through_a_10_nm_film_percent": 8, "width_of_hyperbolic_range_eV": 0.0, "absorption_of_a_small_sphere_in_water_um2_per_um3": {"400 to 700 nm": 6.5, "700 to 1350 nm": 2.9}, "mean_interband_ε2_from_800_to_2500_nm": 53}, "structure": {"cell": {"a": 2.74, "b": 13.879, "c": 4.295}, "sites": [["V", "4c", 0, 0.1088, 0.25], ["Rh", "4c", 0, 0.7725, 0.25], ["Ir", "4c", 0, 0.4411, 0.25]], "relaxed_in": "r²SCAN", "starting_structure": "a calculated one from the Alexandria database"}, "ground_state": {"method": "r²SCAN", "program": "dft", "energy_above_hull_meV_per_atom": 79, "magnetic_order": "none"}, "notes_on_the_results": {"notes": ["The free electrons' plasma energy is 4.89 eV (6.5 along a, 3.7 along b and 3.9 along c). The plasmon is given for light polarised along a, where the crystal conducts best. That polarisation's ε₁ first rises through zero at 1.71 eV, but with an ε₂ of 38 that is too damped to count as a plasmon. The lowest zero that is sharp, or has little loss, is the plasmon at 11.42 eV.", "For light polarised along a, the ε₂ of the transitions between bands is already over 1 at 0.3 eV, the lowest energy that is looked at, so no onset is given. A clear window, in which it stays under 1 just above the plasmon, is looked for only where the plasmon lies under 5 eV.", "At 633 nm, depending on the polarisation, it reflects 62% along a, 65% along b and 66% along c, a contrast of 4 points.", "The absorption of a small sphere of it in water has no strong, clear peak between 0.5 and 5 eV, but rises to 42 μm² per μm³ by 5 eV. The sphere's plasmon needs ε₁ near −3.5 and a small ε₂.", "From 0.70 eV to 1.70 eV, ε₁ is negative for one polarisation and positive for another, and that is the widest of several such stretches. But to count as hyperbolic it has to be larger in size than ε₂ in both, and no such range is 0.05 eV wide. Within that stretch it comes nearest at 1.08 eV, where ε is −22 + 35i along a, 9.6 + 54i along b and 28 + 57i along c."]}, "run_times": {"this_property": ["r²SCAN single point with independent-particle optics (6 atoms, 864 k-points, 432-point k-mesh for the optics, 107 bands, k·p interpolation between the k-points): 2.4 min on 4 vCPUs (Intel Xeon)."]}}